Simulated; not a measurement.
{"series": "Knocking O, kicked with any ligands of its own, off bare TiN(100), along the normal, after a modification (N replaced by 2 O)", "what_changes": "the coverage, and with it the site", "about": "These values are gathered from the members' own records, and the series may have further members that aren't given here. A pair of members is compared in the methods that have both. The methods disagree on it if two put it in opposite orders, each by more than any stated margin, and it's otherwise too close to tell if one is within that margin. Signs are counted likewise. A percentage is null where the mean size is within the margin. Agreement between methods doesn't show that they're right.", "quantities": [{"quantity": "the least kick that takes it off, in eV", "methods_and_checks": ["Molecular dynamics in r²SCAN in VASP, on few k-points, with each threshold found to within 3%. Where surfaces are compared, each has one site, chosen for its few bonds to the host, and beside a foreign atom if any is. It needn't be the easiest site. A group's atoms all get the same velocity, and the threshold for a recoil of just one of them could be quite different. A sample was searched again in other functionals. Three thresholds in r²SCAN were checked against electron-beam damage. A threshold's largest part is the energy to free an atom, which was checked by 24 elements' cohesive energies, without zero-point or spin–orbit terms. In r²SCAN those are a mean of 0.36 eV (6%) off, and the differences between elements 0.51 eV (25%), of which 94% have the right sign. The three thresholds meet the marks that were set beforehand, and those differences miss theirs, of 20%. Neither check has a surface of this sort, so it's unchecked."], "members": [{"member": "1 in the cell, or 1.4 per nm²: O from atom 64, with 1 bond to Ti", "r²SCAN": 8.18}, {"member": "2 in the cell, or 2.8 per nm²: O from atom 62, with 1 bond to Ti", "r²SCAN": 8.33}, {"member": "4 in the cell, or 5.6 per nm²: O from atom 62, with 2 bonds to Ti", "note": "After a weaker kick it comes back while moving fast sideways, and might then bounce off.", "r²SCAN": 11.5}, {"member": "6 in the cell, or 8.4 per nm²: O from atom 56, with 2 bonds to Ti", "r²SCAN": 10.6}, {"member": "8 in the cell, or 11.2 per nm²: O from atom 57, with 2 bonds to Ti", "r²SCAN": 11.0}]}, {"quantity": "the frozen removal energy, in eV", "methods_and_checks": ["In VASP, on few k-points. The energy to take the kicked atoms far away with every atom frozen, theirs and the slab's, as single points on the r²SCAN structure. The slab and the free atoms are each neutral, and each the lowest that a few starting spins led to. The other methods start from r²SCAN's electronic states, and only rVV10 has long-range dispersion. Nothing relaxes, so it's more than a desorption energy. It can't be measured."], "members": [{"member": "1 in the cell, or 1.4 per nm²: O from atom 64, with 1 bond to Ti", "r²SCAN": 7.5, "r²SCAN+rVV10": 7.53, "PBEsol": 8.03, "RPBE": 7.36}, {"member": "2 in the cell, or 2.8 per nm²: O from atom 62, with 1 bond to Ti", "r²SCAN": 7.45, "r²SCAN+rVV10": 7.49, "PBEsol": 8.03, "RPBE": 7.35}, {"member": "4 in the cell, or 5.6 per nm²: O from atom 62, with 2 bonds to Ti", "r²SCAN": 8.31, "r²SCAN+rVV10": 8.38, "PBEsol": 8.67, "RPBE": 7.77}, {"member": "6 in the cell, or 8.4 per nm²: O from atom 56, with 2 bonds to Ti", "r²SCAN": 9.27, "r²SCAN+rVV10": 9.32, "PBEsol": 9.69, "RPBE": 8.78}, {"member": "8 in the cell, or 11.2 per nm²: O from atom 57, with 2 bonds to Ti", "r²SCAN": 9.18, "r²SCAN+rVV10": 9.27, "PBEsol": 9.61, "RPBE": 8.69}], "agreement": {"margin": 0.1, "all methods": {"on_each_member's_sign": {"agree": 5, "disagree": 0}, "on_each_pair's_order": {"agree": 8, "disagree": 0, "too_close_to_tell": 2}}, "r²SCAN+rVV10 against r²SCAN": {"on_each_member's_sign": {"agree": 5, "disagree": 0}, "on_each_pair's_order": {"agree": 8, "disagree": 0, "too_close_to_tell": 2}, "mean_difference": 0.056, "mean_absolute_difference_as_percent_of_the_mean_size": 0.7, "mean_absolute_difference_in_changes_between_members_as_percent_of_their_mean_size": 2.8}, "PBEsol against r²SCAN": {"on_each_member's_sign": {"agree": 5, "disagree": 0}, "on_each_pair's_order": {"agree": 8, "disagree": 0, "too_close_to_tell": 2}, "mean_difference": 0.464, "mean_absolute_difference_as_percent_of_the_mean_size": 5.6, "mean_absolute_difference_in_changes_between_members_as_percent_of_their_mean_size": 10.3}, "RPBE against r²SCAN": {"on_each_member's_sign": {"agree": 5, "disagree": 0}, "on_each_pair's_order": {"agree": 8, "disagree": 0, "too_close_to_tell": 2}, "mean_difference": -0.352, "mean_absolute_difference_as_percent_of_the_mean_size": 4.2, "mean_absolute_difference_in_changes_between_members_as_percent_of_their_mean_size": 23.1}}}]}